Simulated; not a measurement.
{"material": "amorphous Al₀.₉Mg₀.₁O₁.₄₅ on InP", "family": "amorphous insulators on silicon, germanium and other cubic channels", "design": {"channel": "InP", "host": "Al", "guest": "Mg", "share": 0.1, "nitrogen": 0}, "what": "band alignment of amorphous Al₀.₉Mg₀.₁O₁.₄₅ and InP(001), as the mean of 10 stacks", "method": "A stack is periodic, with two abrupt interfaces on InP(001), and has no native oxide, interlayer or hydrogen. No fixed charge is added. Both of the channel's faces end in In. The insulator has just enough extra anions to take the electrons of the faces' cut bonds. The insulator was melted and quenched between the faces by the learned potential PET-MAD, with every mass set to 25 u, under restraints that keep the channel whole, its back bonds free of anions, the anions apart and the film unpolarised. Then r²SCAN relaxed it for up to about eight steps at one k-point, with the channel's inner planes held, and lined up the two sides by the potentials at their atoms. The insulator's edges are medians over 6 cells of the glass alone, which PET-MAD quenched and r²SCAN relaxed. They are from PBE0 with 1/ε∞ of exact exchange, in one snapshot of PET-MAD's zero-point and 300 K vibrations. The channel's edges are HSE06's at r²SCAN's lattice, with the valence edge raised as spin–orbit coupling raises r²SCAN's. The code is our DFT code, but for the channel's lattice and spin–orbit shift and the glass's ε∞, which are VASP's. VASP is version 6.6.1, in our patched build r9 for the channel, and our patched build r10 for the permittivity. Stacks and cells of the glass are tested by their structures, with limits of our own, and those that fail are left out of the means. A stack fails if no chain of bonds leads through its insulator, if it holds a molecule of N₂, or if it partly crystallised. A cell of the glass fails for either of the last two reasons, and also counts as partly crystallised if neighbouring cations' bond-order vectors q₆ overlap by over 0.5 on average. One with a bond between two anions is also run in r²SCAN on 2×2×2 k-points, and fails unless it has a gap of at least 0.5 eV there. Any that fail several tests are counted under only one. The method's own check against measurements was made without these tests. PET-MAD gives forces in two ways, as the gradient of its energy and by a quicker direct prediction, which needn't agree with it. The glass alone was quenched with the gradient. The stacks, and the glasses in the method's own check against measurements, were quenched with the direct forces. On average, the middles of the stacks' films are 92% as dense as the glass. The optical permittivity is from r²SCAN in VASP.", "check_against_measurements": {"summary": "This method failed its check, against internal photoemission from one group on 12 channels and photoemission from seven groups on silicon. Between channels, a change in the insulator's conduction edge over the channel's valence edge was 0.68 eV off (root mean square), where 0.5 was allowed and predicting no change gives 0.70. A change of insulator was 0.69 eV off for electrons, against 0.64, and 0.87 for holes, against 0.92. Without silica, both were about twice as far off as predicting no change. Against internal photoemission, the conduction edges of insulators other than silica lay 0.5 eV too low on silicon, on average, and 0.5 eV too high on germanium. Barriers for holes were 0.7 eV too high on average, and Al₂O₃'s and HfO₂'s on silicon 0.9 to 2.3 eV too high. Nine of the alloy channels weren't compared, SiGe among them. The channel's gap, which the barrier for electrons subtracts, is unchecked, as are the density, the permittivity and the bonds.", "properties": {}}, "caveats": ["The potential feels no long-range field, and it sets where the ions near the interface end up, and so the interface's dipole. Melting eight pairs again in r²SCAN moved their mean barriers by up to 0.7 eV, and the standard errors leave that out.", "A stack has a gap if r²SCAN gives it over 0.3 eV at its one k-point. The others are averaged in, and the mean is unsound if they are the majority.", "By our own rule, a cell is partly crystallised if its cations' strongest Bragg peak is over half a perfect crystal's. Glassy ones have 0.15 to 0.4 of it, and some lie between.", "The hybrid's gaps of these glasses can miss those of real films by about 2 eV either way. Silica's is 9.9 eV against a measured 8.9 (Afanas'ev and Stesmans, 2000)."], "against_photoemission": "This very pair wasn't compared. In the check's Al₂O₃ on InP, the insulator's conduction edge over the channel's valence edge is within 0.1 eV of one group's measured value, and the barrier for holes is 1.08 eV above what follows from that group's gap of the insulator. This design may miss by another amount.", "percent_of_stacks_with_a_gap": 90.0, "channel_gap_ev": 1.329, "values": {"electron_barrier_ev": 2.765, "hole_barrier_ev": 2.99, "insulator_gap_ev": 7.084, "density_g_cm3": 3.007, "optical_permittivity": 2.719}, "standard_errors_of_sampling": {"electron_barrier_ev": 0.069, "hole_barrier_ev": 0.079, "insulator_gap_ev": 0.058, "density_g_cm3": 0.056, "optical_permittivity": 0.028}, "standard_deviation_between_stacks_ev": 0.205, "with_the_glass_edges_from": {"r2scan": {"electron_barrier_ev": 1.996, "hole_barrier_ev": 1.07}, "hse06": {"electron_barrier_ev": 2.202, "hole_barrier_ev": 1.938}, "dielectric_dependent_pbe0_at_rest": {"electron_barrier_ev": 2.912, "hole_barrier_ev": 3.124}}, "tests_of_the_structures": {"stacks": {"calculated": 10, "passed": 10}, "cells_of_the_glass": {"calculated": 6, "passed": 6}}, "definitions": "The barrier for holes is the channel's valence edge less the insulator's, and that for electrons is the insulator's conduction edge less the channel's. By our own rule, the glass's valence edge passes over one filled level for every 20 anions, which in oxides usually puts it 0.2 to 0.7 eV under the highest, and with nitrogen can put it further. Its conduction edge passes over up to as many empty levels that are spread over fewer than ten atoms.", "run_times": ["r²SCAN and HSE06 on the channel's crystal in our DFT code (8 atoms): 28 s on 16 vCPUs (AMD EPYC).", "melt and quench of the insulator on the channel with PET-MAD, 10 runs (274 atoms): 1,284 to 1,619 s each on 16 vCPUs (AMD EPYC).", "r²SCAN relaxation of the stack in our DFT code, 10 runs (274 atoms): 150 to 341 s each on 16 vCPUs (AMD EPYC, Intel Xeon).", "melt, quench and vibrations of the glass with PET-MAD, on its energy's gradient, 6 runs (125 atoms): 2,507 to 2,859 s each on 4 vCPUs (Intel Xeon).", "r²SCAN relaxation of the glass in our DFT code, 6 runs (125 atoms): 58 to 301 s each on 16 vCPUs (AMD EPYC, Intel Xeon).", "levels of the glass in our DFT code, once with HSE06 and twice with dielectric-dependent PBE0, 6 runs (125 atoms): 125 to 426 s each on 16 vCPUs (AMD EPYC, Intel Xeon)."]}